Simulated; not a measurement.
{"formula": "CdNp2F11", "space_group": "Ibam", "property": "orbital make-up of the electronic states", "method": {"name": "r²SCAN+U (U = 1 eV on Np), with Löwdin's projections of the states", "program": "dft", "known_error": "We haven't tested it with a U on an f shell, and without a U another choice of orbitals often changes a share by 10 to 60% of itself, and typically moves a centre by 0.1 eV, or by 0.3 for an early metal's d and 0.7 for a metal's p."}, "notes": ["The DFT code projects the states on free atoms' orbitals, made orthogonal by Löwdin's method, and our own script averages over energy, so counts and shares are approximate.", "A shell's centre is the mean energy of the middle 80% of its filled states, over all its element's atoms, and its marks are the means around their 10% and 90% points. Its count includes its share of the bonds, so a formally empty shell has one too.", "What a shell has below the lowest energy that is counted, as in the 2s bands of N, O and F, is left out, so its count can be short.", "In our tests against measurement (in arXiv:1505.05245 and arXiv:2007.11150), r²SCAN put the d states of Zn and Cd 1.6 to 3.2 eV too high.", "Energies are from the Fermi level, and states are counted down to −12 eV, or −17 for Cd 4d. A shell may have gaps between its marks, so its centre is a mean and needn't be a level. Weight in a distant band can pull a mark far out, and the centre too.", "The U lowers the filled states of the shell that it acts on and raises the empty ones, so these figures depend on its size.", "In reality the 5f states of Np are much changed by spin–orbit coupling and by correlation, which are left out, so their figures are only a rough guide.", "Densities of states are of both spins, and are converged to about 5%, except beside narrow peaks and in dips. Those at the Fermi level are averaged over about 0.1 eV, so beside a steep edge they take in its tail.", "The rest of the states lies in shells that aren't named, such as most elements' outer s, or in no orbital, as between the atoms. Most metals' empty p shells aren't projected on, so their neighbours' counts and shares take in part of that weight.", "The d shell of Np is wide enough to take in part of the neighbours' states, so its weight in the filled states and at the Fermi level can be too high.", "The remaining notes are on the crystal's structure and ground state.", "The ground state's moments on neptunium are the spins alone, without the orbital moments that spin–orbit coupling brings. The real moments on neptunium, and their order, may be quite different, or they may vanish.", "r²SCAN+U can choose the wrong magnetic order, or give one to a crystal that really has none."], "caution": "The crystal's structure or ground state is in some doubt; see the notes after the results.", "values": {"filled_shells": {"Cd 4d": {"electrons_per_atom": 9.9, "centre_eV": -6.86, "lower_mark_eV": -7.3, "upper_mark_eV": -4.4}, "Np 6d": {"electrons_per_atom": 1.2, "centre_eV": -4.96, "lower_mark_eV": -6.1, "upper_mark_eV": -3.8}, "Np 5f": {"electrons_per_atom": 3.4, "centre_eV": -2.07, "lower_mark_eV": -4.6, "upper_mark_eV": -0.4}, "F 2p": {"electrons_per_atom": 5.5, "centre_eV": -4.02, "lower_mark_eV": -5.7, "upper_mark_eV": -3.0}}, "states_at_the_fermi_level_per_eV_per_atom": 0.36, "mean_states_per_eV_per_atom_in_ranges_from_the_fermi_level": {"−1.5 to 0 eV": 0.24, "−0.3 to 0 eV": 0.24, "0 to 0.3 eV": 0.24, "0 to 1.5 eV": 0.18}, "shares_at_the_fermi_level_percent": {"Np 5f": 82, "F 2p": 16, "the rest": 2}, "states_at_the_fermi_level_per_eV_per_atom_of_its_element": {"Cd 4d": 0.012, "Np 6d": 0.009, "Np 5f": 2.05, "F 2p": 0.071}}, "structure": {"cell": {"a": 8.383, "b": 10.27, "c": 10.722}, "sites": [["Cd", "4a", 0, 0, 0.25], ["Np", "8j", 0.152, 0.3179, 0], ["F", "4d", 0.5, 0, 0], ["F", "8j", 0.1288, 0.711, 0], ["F", "16k", 0.0918, 0.1787, 0.1389], ["F", "16k", 0.2253, 0.073, 0.3627]], "relaxed_in": "r²SCAN+U (U = 1 eV on Np)", "starting_structure": "a calculated one from the Alexandria database"}, "ground_state": {"method": "r²SCAN+U", "program": "dft", "energy_above_hull_meV_per_atom": 70, "magnetic_order": "ferromagnetic", "kind_of_order_is_decided_in_this_method": false}, "notes_on_the_results": {"notes": ["Within 1.5 eV of the Fermi level the density of states, per eV and atom and averaged over about 0.1 eV, is highest (1.05) at the upper end of that range. Unaveraged, it is under 0.002, as in a gap or a very light band, from about +0.18 to +1.28 eV.", "The remaining notes are on the crystal's structure and ground state.", "The magnetic order is undecided, since the lowest states are too close to rank with confidence.", "The electrons with a U may settle in several states, and this is the lowest that a search found in this cell.", "The ground state's Fermi level lies about 0.3 eV above a gap of about 0.6 eV, with 2 electrons between them for every 28 atoms, and about 0.2 eV below a gap of about 1.1 eV, with 2 holes between them for every 28 atoms.", "The crystal comes out as a metal with its U, which suits insulators: a U favours moments, and an order of charges or orbitals that would open a gap can be missed."]}, "run_times": {"this_property": ["r²SCAN+U single point with density of states (28 atoms, 6×6×6 k-mesh, 10×10×10 k-mesh for the density of states, spin-polarised): 7.9 min on 16 vCPUs (Intel Xeon)."]}}